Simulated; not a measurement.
{"title": "H₂O breaking the Ge–Si back bond of (*Ge)(*Si)Ge(OH)₂, on Si₀.₅Ge₀.₅(100)-(2×1), with one H on each dimer atom (after 1 H₂O), at site 5", "sort": "cleavage of a back bond", "process": "chemical etching, by neutral molecules or atoms in a vacuum, with no ions, light or solvent", "equation": "(*Ge)(*Si)Ge(OH)₂ + H₂O(g) → (*Ge)Ge(OH)₃ + *SiH", "notation": "A star marks an atom that is bound to the rest of the solid, a dot a dangling bond, and (g) one molecule or atom in the gas.", "surface": "Si₀.₅Ge₀.₅(100)-(2×1), with one H on each dimer atom. On the reacting Ge atom, OH took the place of H. The surface had already been through (*Ge)(*Si)(*SiH)Ge(OH) + H₂O(g) → (*Ge)(*Si)Ge(OH)₂ + *SiH₂. Each earlier step gave the lowest such product that a search found, whatever its barrier.", "molecules": ["H₂O, water"], "series": [{"series": "A molecule breaks one of a surface atom's bonds (the etchant: H₂O; the surface: Si₀.₅Ge₀.₅(100)-(2×1), with one H on each dimer atom; the site: 5; the bond: to *Si (a back bond); the atom's end groups: (OH)₂; the atom's bonds to the solid: 2; the earlier steps: 1 × H₂O)", "what_changes": "the proton's relay", "here": "none"}, {"series": "A molecule breaks one of a surface atom's bonds (the etchant: H₂O; the proton's relay: none; the surface: Si₀.₅Ge₀.₅(100)-(2×1), with one H on each dimer atom; the site: 5; the atom's end groups: (OH)₂; the atom's bonds to the solid: 2; the earlier steps: 1 × H₂O; the kind of bond: one to the solid)", "what_changes": "the bond", "here": "to *Si (a back bond)"}, {"series": "A molecule breaks one of a surface atom's bonds (the etchant: H₂O; the proton's relay: none; the atom's end groups: (OH)₂; the atom's bonds to the solid: 2; the earlier steps: 1 × H₂O; the kind of bond: one to the solid)", "what_changes": "the surface and its site, and where an atom has unlike bonds the one that breaks", "here": "Si₀.₅Ge₀.₅(100)-(2×1), with one H on each dimer atom; site 5; (*Ge)(*Si)Ge(OH)₂; bond to *Si (a back bond)"}, {"series": "A molecule breaks one of a surface atom's bonds (the etchant: H₂O; the proton's relay: none; the surface: Si₀.₅Ge₀.₅(100)-(2×1), with one H on each dimer atom; the site: 5; the atom's end groups at first: (OH); the kind of bond: one to the solid; the earlier steps' gas: H₂O)", "what_changes": "the number of earlier steps on that atom, and where an atom has unlike bonds the one that breaks", "here": "1, (*Ge)(*Si)Ge(OH)₂, bond to *Si (a back bond)"}], "method": {"slab": "The slab was cut from the bulk crystal, with 7 atomic layers and an H-capped back. The lowest 2 layers and their H are held. For this record DFT relaxed all but the 32 held atoms of the slab's 84 (Ge₂₈Si₂₈H₂₆O₂), in a periodic cell of 11.07 by 11.07 Å at 90° (1.22 nm²) that is 27.5 Å high. The cell's sides and the held atoms' places were set beforehand, with our DFT code, another plane-wave PAW code.", "dft": "Plane-wave PAW DFT in VASP 6.6.1, with a cutoff of 500 eV, a 2×2 mesh of k-points shifted from Γ by 0.5 and 0.5 of a step, Gaussian smearing of 0.01 eV and a dipole correction. Each gas is one molecule in a box, at the same cutoff. The PAW datasets are VASP's Ge_GW, Ge_d, H_GW, O_GW_new and Si, whose projectors are applied in real space on slabs. Of an element's two, the one with the d shell as valence is for its atoms in the bonds that the search named, those that leave, those bound to N, O or F before the step, and a gas's. Structures were converged on r²SCAN+rVV10's own forces, to 0.03 eV/Å unless a doubt says otherwise, by our optimiser, in which a learned potential only chooses the next point. Each energy is then a single point from a fresh start, with its total moment held at a whole number. Where a closed shell on a slab had orbitals that polarise easily, or a narrow gap, a start with opposed moments was tried too, and a triplet if that won, if the gap was narrow or, in r²SCAN+rVV10, if one atom had filled and empty levels close together. A molecule with a small gap was tried at other total moments. Other methods began from r²SCAN+rVV10's moments, and on a slab kept an open shell's total. The lowest state is given, and that search can miss a lower one. The values in HSE06-D3(BJ), rev-vdW-DF2 and RPBE are such single points on r²SCAN+rVV10's structures, and not those methods' own minima or saddles. RPBE has no dispersion term, so can put a state that dispersion binds, as it does a large adsorbed molecule, far too high. Short launches in RPBE start each run, seed its spins, and print the charges of r²SCAN+rVV10's orbitals, which they then hold still. Their energies and forces, of which VASP can warn, aren't used. HSE06's exact exchange is on VASP's coarser grid (PRECFOCK = Fast), which by an estimate puts about 1% of such cases off by 0.02 to 0.05 eV, or over 10% of a small value.", "search": "Paths were searched with the potential PET-MAD (PET-MAD-S 1.6, learned from r²SCAN without spin), with D3(BJ) added. From 1 choice of reacting atoms it relaxed 101 poses with the bonds half made, tried to climb from 7 of them to saddles, and drove the bonds from 10 other starts, and found 13 paths, repeats included. 6 of the lowest paths were then tried in DFT. The record gives one that runs downhill from the gas if there is one, and otherwise the lowest, preferring those without side reactions. Each saddle has a negative curvature in DFT, and was followed down on both sides. A lower path, or another reaction altogether, may exist. Any barrier between the gas and the path's start wasn't searched for in DFT. Beside those counts, a second search from 29 new starts, with another learned potential, offered DFT two further paths. The path that is given came from it. The lowest product was also sought by a second search, from new starts.", "clusters": "A value “on a cluster” is the slab's in HSE06-D3(BJ), plus the named method's less HSE06-D3(BJ)'s on H16Ge2O3Si4, which is cut from each structure around the reacting atoms, with H on its 11 cut bonds. A gas is its own cluster. Those runs are PySCF's, all-electron and scalar-relativistic (X2C), with density fitting and no counterpoise correction. The functionals are in x2c-TZVPPall with added diffuse functions, and the VV10 and rVV10 terms are evaluated on densities that were converged without them. CCSD(T) is on restricted Hartree–Fock orbitals in x2c-TZVPPall, with a frozen core, and without the empty natural orbitals that MP2 and HSE06 hardly fill. MP2 adds those orbitals and the step to x2c-QZVPPall with diffuse functions, without extrapolating. Whatever the cluster leaves out, such as most of a molecule's binding by dispersion, stays the hybrid's. As a test of the cut, the change from r²SCAN+rVV10 to HSE06-D3(BJ) in the barrier differs by 0.03 eV between cluster and slab, or 2% of that value. In six steps of deposition, ωB97M-V's values on a cluster lay a mean 0.07 eV (6%) from its values on the whole slab in our DFT code, mostly binding more, and 0.19 eV (25%) for one adsorption.", "zero_point_terms": "They are harmonic, from the vibrations of 14 atoms at and around the reacting bonds, with all the others held. DFT's are from central differences of 0.03 Å, which soften the turning of an X–H, so that a free H₂'s or HF's reads up to about 200i cm⁻¹. "}, "known_errors": ["Where 17 saddles from the same search were set against experiments, mostly for small molecules on silicon and metals, r²SCAN+rVV10's energy from the gas was off by 0.38 eV on average (70% of their mean size), and too low in 16. Against seven measured activation energies of eliminations from silanes, halodisilanes and germanes in the gas, r²SCAN+rVV10 with zero-point terms was off by 0.18 eV on average (8%), and missed our mark on the changes between like reactions (0.28 eV off, or about 100% of their mean size). On those molecules ωB97M-V (7%) and CCSD(T) (5%) met our marks. The highest step of one atom's removal didn't predict the measured activation energies of eight whole etches of Si and SiO₂, and missed our mark. Three of those, all by halogens or their atoms, had a stage for which no path to a stable product was found, and the other five were off by 0.8 eV on average (about 80%). These checks, and any counts of repeated searches, are from calculations in our DFT code, another code. The quickest 26 of 28 steps that were searched afresh in both codes had the same sort of outcome, though in one a search found only a part of the path. Their r²SCAN+rVV10 barriers and other energies differed by a mean 0.018 eV (under 2%), and by at most 0.05 eV but for two reaction energies (0.13 and 0.28 eV), whose searches probably found different products. The other 2 weren't compared.", "In a random 44 steps with a whole barrier, a harder search from another seed moved that by a mean 0.04 eV (3%), and lowered no highest saddle by over 0.05 eV, but in two it found only a barrier 0.3 or 0.5 eV (5 or 48%) higher. Of eight with a partial or stray path, it lowered one by 1.05 eV (75% of those barriers' mean). Of 11 with no barrier, it gave a saddle in one. ", "Energies are electronic ones, extrapolated to no smearing, with no zero-point, thermal or entropy terms and no spin–orbit coupling. They hold for this slab and coverage, and the slab's size wasn't varied for this case.", "A surface that earlier steps prepared may not be in its lowest form. "], "doubts": ["The alloy is one random arrangement, with each layer half Ge and every dimer Si–Ge, whereas Ge gathers at a real face."], "reacting_bonds": {"mechanism_searched": "The reacting Ge atom gains OH, and the Si atom from which it parts gains H.", "site_and_mechanism": "directly", "bonds_to_form": ["Ge54–O85", "Si43–H86"], "bonds_to_break": ["O85–H86", "Ge54–Si43"]}, "outcome": "One saddle was found on the path.", "values": [{"quantity": "barrier", "definition": "The energy of the saddle less that of the path's start.", "eV": {"r²SCAN+rVV10": 1.73, "CCSD(T) on a cluster": 1.92, "HSE06-D3(BJ)": 1.72, "rev-vdW-DF2": 1.63, "RPBE": 1.67, "ωB97M-V on a cluster": 1.77}, "agreement": "The slab's 3 methods with dispersion span 0.10 eV, or 6% of r²SCAN+rVV10's value.", "zero_point_term_to_add_eV": {"r²SCAN+rVV10": -0.05}}, {"quantity": "saddle's energy from the gas", "definition": "The energy of the saddle less that of the reactants apart. It's negative where the saddle lies below the gas's level.", "eV": {"r²SCAN+rVV10": 1.21, "CCSD(T) on a cluster": 1.48, "HSE06-D3(BJ)": 1.26, "rev-vdW-DF2": 1.15, "RPBE": 1.48, "ωB97M-V on a cluster": 1.32}, "agreement": "The slab's 3 methods with dispersion agree on the sign, and span 0.11 eV, or 9% of r²SCAN+rVV10's value. RPBE, without dispersion, has the same sign as r²SCAN+rVV10.", "zero_point_term_to_add_eV": {"r²SCAN+rVV10": 0.06}}, {"quantity": "reverse barrier", "definition": "The energy of the saddle less that of the path's end.", "eV": {"r²SCAN+rVV10": 1.23, "CCSD(T) on a cluster": 1.44, "HSE06-D3(BJ)": 1.12, "rev-vdW-DF2": 1.09, "RPBE": 1.04, "ωB97M-V on a cluster": 1.35}, "agreement": "The slab's 3 methods with dispersion span 0.14 eV, or 11% of r²SCAN+rVV10's value.", "zero_point_term_to_add_eV": {"r²SCAN+rVV10": 0.05}}, {"quantity": "adsorption energy", "definition": "The energy of the path's start less that of the reactants apart. It's negative where the gas binds, before it reacts. Only places near the reacting sites were searched.", "eV": {"r²SCAN+rVV10": -0.52, "CCSD(T) on a cluster": -0.44, "HSE06-D3(BJ)": -0.47, "rev-vdW-DF2": -0.48, "RPBE": -0.19, "ωB97M-V on a cluster": -0.45}, "agreement": "The slab's 3 methods with dispersion agree on the sign, and span 0.05 eV, or 10% of r²SCAN+rVV10's value. RPBE, without dispersion, has the same sign as r²SCAN+rVV10.", "zero_point_term_to_add_eV": {"r²SCAN+rVV10": 0.11}}, {"quantity": "reaction energy", "definition": "The energy of the path's end less that of the reactants apart. It's negative where the step releases energy. The product is the minimum in which this path ends, and may not be the lowest.", "eV": {"r²SCAN+rVV10": -0.02, "CCSD(T) on a cluster": 0.03, "HSE06-D3(BJ)": 0.14, "rev-vdW-DF2": 0.05, "RPBE": 0.44, "ωB97M-V on a cluster": -0.03}, "agreement": "The slab's 3 methods with dispersion lie on both sides of zero, and span 0.16 eV.", "zero_point_term_to_add_eV": {"r²SCAN+rVV10": 0.0}}], "rate_constants": {"about": "log₁₀ of rates in s⁻¹ over one saddle at one site, by harmonic transition-state theory. Each takes its method's energies, and r²SCAN+rVV10's quantum vibrations of the atoms that the zero-point terms cover, with those under 50 cm⁻¹ raised to that. The spread is that of the methods with dispersion. It isn't the whole error, since tunnelling, other paths, anharmonic motion and the other atoms' entropy are left out. None is given where a barrier is too low for the theory, or from a molecule that the method binds by under 3kT. They haven't been checked against measurements, and aren't rates of growth or etching.", "tables": [{"of": "From the gas over the saddle. It's for a free site and an ideal gas at 1 Torr, and holds while adsorbed molecules mostly desorb again. None is given where they would mostly fill the site.", "rates": [{"celsius": 25, "log10_per_second": {"r²SCAN+rVV10": -19.1, "CCSD(T) on a cluster": -23.6, "HSE06-D3(BJ)": -19.9, "rev-vdW-DF2": -18.0, "RPBE": -23.7, "ωB97M-V on a cluster": -21.0}, "spread_in_decades": 5.6}, {"celsius": 250, "log10_per_second": {"r²SCAN+rVV10": -10.1, "CCSD(T) on a cluster": -12.6, "HSE06-D3(BJ)": -10.5, "rev-vdW-DF2": -9.5, "RPBE": -12.7, "ωB97M-V on a cluster": -11.2}, "spread_in_decades": 3.1}, {"celsius": 600, "log10_per_second": {"r²SCAN+rVV10": -5.2, "CCSD(T) on a cluster": -6.7, "HSE06-D3(BJ)": -5.5, "rev-vdW-DF2": -4.8, "RPBE": -6.8, "ωB97M-V on a cluster": -5.8}, "spread_in_decades": 1.9}]}, {"of": "From the path's start over the saddle. The molecule can desorb instead, so this doesn't rank gases by how readily they react.", "rates": [{"celsius": 25, "log10_per_second": {"r²SCAN+rVV10": -16.3, "CCSD(T) on a cluster": -19.5, "HSE06-D3(BJ)": -16.3, "rev-vdW-DF2": -14.6, "RPBE": -15.4, "ωB97M-V on a cluster": -17.1}, "spread_in_decades": 4.9}, {"celsius": 250, "log10_per_second": {"r²SCAN+rVV10": -4.1, "CCSD(T) on a cluster": -5.9, "HSE06-D3(BJ)": -4.1, "rev-vdW-DF2": -3.2, "RPBE": null, "ωB97M-V on a cluster": -4.6}, "spread_in_decades": 2.7}, {"celsius": 600, "log10_per_second": {"r²SCAN+rVV10": 2.3, "CCSD(T) on a cluster": 1.3, "HSE06-D3(BJ)": 2.4, "rev-vdW-DF2": 2.9, "RPBE": null, "ωB97M-V on a cluster": 2.1}, "spread_in_decades": 1.6}]}, {"of": "Backwards from the path's end over the saddle.", "rates": [{"celsius": 25, "log10_per_second": {"r²SCAN+rVV10": -9.4, "CCSD(T) on a cluster": -13.0, "HSE06-D3(BJ)": -7.5, "rev-vdW-DF2": -7.1, "RPBE": -6.2, "ωB97M-V on a cluster": -11.5}, "spread_in_decades": 5.9}, {"celsius": 250, "log10_per_second": {"r²SCAN+rVV10": 0.0, "CCSD(T) on a cluster": -2.1, "HSE06-D3(BJ)": 1.0, "rev-vdW-DF2": 1.3, "RPBE": 1.8, "ωB97M-V on a cluster": -1.2}, "spread_in_decades": 3.4}, {"celsius": 600, "log10_per_second": {"r²SCAN+rVV10": 4.9, "CCSD(T) on a cluster": 3.7, "HSE06-D3(BJ)": 5.5, "rev-vdW-DF2": 5.7, "RPBE": 6.0, "ωB97M-V on a cluster": 4.2}, "spread_in_decades": 2.0}]}]}, "notes": ["A separate search over sites and conformers found no product of this equation alone that lies more than 0.05 eV below this path's."], "states": {"about": "All of these are r²SCAN+rVV10's, unless a key names another method. An atom's number is its place in the cell, and a bonded neighbour is any atom within about 1.3 times the sum of the covalent radii, which at a saddle can be a mere contact. Energies count from the surface before the step, with any arriving gas far away. An imaginary wavenumber is from DFT's curvature along a direction that the optimiser's model gave, so its size is roughly a lower limit. Stiff vibrations are the harmonic ones above 1300 cm⁻¹, of the atoms around the reacting bonds alone. A slab's gap and edges are those of the whole thin slab at its k-points, surface states and underside included, so they aren't the material's own. Those points omit Γ, so they can overstate even the slab's gap, and serve only to compare states. Where a molecule has no bound empty level, its LUMO is a state of its box. The dipole is the whole cell's, and is positive where its positive end is on top. Bader's charges are left out where their basins were doubtful, and on a slab with covalent bonds between like atoms, where their signs can mislead. Hirshfeld's are on another scale, and are usually several times smaller. ", "in_order": [{"state": "the surface before the step", "is": "a minimum", "lengths_Å": {"Ge54–Si43": 2.4}, "stiff_vibrations_per_cm": [2168, 3717, 3773], "bonded_neighbours_Å": {"Si43": "Si51 2.34, Si35 2.36, Si34 2.38, Ge54 2.40", "Ge54": "O82 1.79, O80 1.80, Si43 2.40, Ge46 2.44"}, "hirshfeld_charges_e": {"Si43": 0.0, "Ge54": 0.3}, "gap_eV": {"r²SCAN+rVV10": 1.69, "HSE06-D3(BJ)": 2.09}, "band_edges_from_the_vacuum_eV": {"r²SCAN+rVV10": {"highest_filled": -5.06, "lowest_empty": -3.37}, "HSE06-D3(BJ)": {"highest_filled": -5.3, "lowest_empty": -3.21}}, "dipole_e_Å": -0.03}, {"state": "the arriving gas", "is": "a molecule of H₂O", "lengths_Å": {"O85–H86": 0.96}, "stiff_vibrations_per_cm": [1629, 3778, 3882], "bonded_neighbours_Å": {"O85": "H86 0.96, H87 0.96", "H86": "O85 0.96"}, "hirshfeld_charges_e": {"O85": -0.31, "H86": 0.15}, "homo_lumo_gap_eV": {"r²SCAN+rVV10": 7.19, "HSE06-D3(BJ)": 7.95}}, {"state": "the path's start", "is": "a minimum", "energy_eV": -0.52, "lengths_Å": {"Ge54–O85": 3.43, "Si43–H86": 4.15, "O85–H86": 0.97, "Ge54–Si43": 2.4}, "stiff_vibrations_per_cm": [1626, 2143, 3376, 3572, 3699, 3824], "bonded_neighbours_Å": {"Si43": "Si51 2.34, Si35 2.36, Si34 2.38, Ge54 2.40", "Ge54": "O80 1.79, O82 1.81, Si43 2.40, Ge46 2.43", "O85": "H87 0.96, H86 0.97", "H86": "O85 0.97"}, "hirshfeld_charges_e": {"Si43": -0.01, "Ge54": 0.3, "O85": -0.26, "H86": 0.12}, "gap_eV": {"r²SCAN+rVV10": 1.7, "HSE06-D3(BJ)": 2.1}, "dipole_e_Å": -0.12}, {"state": "the saddle", "is": "a saddle", "energy_eV": 1.21, "lengths_Å": {"Ge54–O85": 2.01, "Si43–H86": 2.19, "O85–H86": 1.01, "Ge54–Si43": 3.51}, "angles_deg": {"H86–O85–Ge54": 100, "Si43–Ge54–O85": 62, "O85–H86–Si43": 155, "Ge54–Si43–H86": 42}, "stiff_vibrations_per_cm": [1474, 2133, 2902, 3437, 3683, 3781], "bonded_neighbours_Å": {"Si43": "Si51 2.35, Si35 2.35, Si34 2.38", "Ge54": "O82 1.77, O80 1.79, O85 2.01, Ge46 2.44", "O85": "H87 0.98, H86 1.01, Ge54 2.01", "H86": "O85 1.01"}, "hirshfeld_charges_e": {"Si43": -0.12, "Ge54": 0.42, "O85": -0.16, "H86": 0.1}, "gap_eV": {"r²SCAN+rVV10": 1.32, "HSE06-D3(BJ)": 1.68}, "dipole_e_Å": 0.07}, {"state": "the path's end", "is": "a minimum", "energy_eV": -0.02, "lengths_Å": {"Ge54–O85": 1.79, "Si43–H86": 1.49, "O85–H86": 2.43, "Ge54–Si43": 3.73}, "stiff_vibrations_per_cm": [2161, 2172, 3726, 3728, 3789], "bonded_neighbours_Å": {"Si43": "H86 1.49, Si51 2.33, Si35 2.34, Si34 2.38", "Ge54": "O82 1.78, O80 1.79, O85 1.79, Ge46 2.44", "O85": "H87 0.97, Ge54 1.79", "H86": "Si43 1.49"}, "hirshfeld_charges_e": {"Si43": 0.06, "Ge54": 0.44, "O85": -0.29, "H86": -0.09}, "gap_eV": {"r²SCAN+rVV10": 1.82, "HSE06-D3(BJ)": 2.22}, "dipole_e_Å": -0.11}]}, "structures": {"about": "Positions in Å of the reacting groups and the atoms that hold them, with the vacuum along +z. The minima and saddles are r²SCAN+rVV10's. The slab is periodic in its plane, so two bonded atoms may be printed a cell apart.", "the path's start": "Si34 5.58 8.30 12.62; Si35 2.73 11.02 12.42; Si43 4.15 9.77 13.82; Ge46 1.27 6.92 13.94; Si51 5.00 11.53 15.12; Ge54 2.91 8.22 15.18; O80 4.08 6.97 15.71; O82 2.47 8.88 16.81; O85 4.94 8.32 17.95; H86 4.08 8.75 17.85; H87 5.59 9.02 17.87", "the saddle": "Si34 5.50 8.38 12.65; Si35 2.76 10.99 12.46; Si43 3.97 9.64 13.95; Ge46 1.21 6.80 13.89; Si51 4.95 11.45 15.07; Ge54 2.35 7.28 15.99; O80 2.61 5.66 16.70; O82 1.56 8.15 17.31; O85 4.23 7.79 16.46; H86 4.43 8.46 15.73; H87 4.83 7.02 16.37", "the path's end": "Si34 5.53 8.29 12.65; Si35 2.75 11.09 12.35; Si43 4.09 9.81 13.79; Ge46 1.28 6.82 13.97; Si51 4.95 11.50 15.14; Ge54 2.61 7.18 15.99; O80 2.78 5.55 16.72; O82 1.82 8.09 17.31; O85 4.34 7.63 15.88; H86 2.99 9.12 14.51; H87 4.80 7.19 16.61"}, "run_times": ["relaxations with the learned potential PET-MAD and D3(BJ), 2 runs (81 to 84 atoms): 46 to 292 s each on 8 vCPUs (AMD EPYC).", "search for the lowest product with the learned potential PET-MAD and D3(BJ), 2 runs (84 to 87 atoms): 300 to 373 s each on 16 vCPUs (AMD EPYC).", "search for the step's paths with the learned potential PET-MAD and D3(BJ) (87 atoms): 2,243 s on 16 vCPUs (AMD EPYC).", "starts for a second search with the learned potential PET-MAD and D3(BJ) (87 atoms): 258 s on 8 vCPUs (AMD EPYC).", "searches for saddles and their ends with a learned potential, and not DFT (87 atoms): 70 s on one shared H100.", "single points on a second search's paths with the learned potential PET-MAD and D3(BJ) (87 atoms): 146 s on 4 vCPUs (Intel Xeon).", "first guesses at the step's saddles with the learned potential PET-MAD and D3(BJ) (87 atoms): 192 s on 16 vCPUs (AMD EPYC).", "relaxations with a learned potential, and not DFT (87 atoms): 80 s on one shared H100.", "checks of the proposed structures with the learned potential PET-MAD and D3(BJ) (87 atoms): 17 s on 8 vCPUs (Intel Xeon).", "single points of a molecule or a capped cluster in HSE06-D3(BJ), ωB97M-V, r²SCAN+rVV10, in a triple-zeta basis, in PySCF, 2 runs (3 to 22 atoms): 12 to 290 s each on 8 vCPUs (AMD EPYC, Intel Xeon).", "CCSD(T) of a molecule or a capped cluster in a triple-zeta basis, with MP2 in a quadruple-zeta one, in PySCF (22 atoms): 1,127 s on 16 vCPUs (AMD EPYC).", "CCSD(T) of a molecule or a capped cluster in a triple-zeta basis, with MP2 in a quadruple-zeta one, in PySCF (3 atoms): 6 s on 8 vCPUs (AMD EPYC).", "single points of a molecule or a capped cluster in HSE06-D3(BJ), ωB97M-V, r²SCAN+rVV10, in a triple-zeta basis, in PySCF, 3 runs (25 atoms): 177 to 194 s each on 16 vCPUs (AMD EPYC, Intel Xeon).", "CCSD(T) of a molecule or a capped cluster in a triple-zeta basis, with MP2 in a quadruple-zeta one, in PySCF, in which at least one calculation stopped for want of memory, 3 runs (25 atoms): 83 to 90 s each on 16 vCPUs (AMD EPYC, Intel Xeon).", "CCSD(T) of a molecule or a capped cluster in a triple-zeta basis, with MP2 in a quadruple-zeta one, in PySCF, 3 runs (25 atoms): 1,399 to 1,821 s each on 32 vCPUs (Intel Xeon)."]}